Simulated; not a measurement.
{"material": "V₃Rh on Si(111)", "family": "metallic compounds on silicon and germanium", "design": {"semiconductor": "Si", "face": "(111)", "contact": "V3Rh"}, "name": "V₃Rh on Si(111)", "semiconductor": "Si", "semiconductor_face": "(111)", "contact": "V3Rh", "contact_structure": "relaxed from COD 1538188", "contact_space_group": "Pm-3n", "spin": "none, so any magnetic order is left out", "terminating_element": null, "segregated_element": null, "method": "Periodic cells of alternating semiconductor and contact, each with two interfaces and its own orientation of the contact, which takes the strain. The learned potential PET-MAD chose each cell's endings and arrangement. Our DFT code then relaxed all but the semiconductor's middle in r²SCAN (PAW, 480 eV). A barrier joins r²SCAN's Fermi level to the bulk's HSE06 band edges through the electrostatic potential in that middle, with spin–orbit coupling in the valence edge. It and the interface energy are means of the cell's two interfaces. The interface energy is against the bulk semiconductor and the strained contact, whose strain energy is the learned potential's, at the chemical potentials given, which are in the middle of any range that is left free, and against the pure element for any added atoms. That with no reservoir has each cell at the potentials that favour it least, of those that the two crystals allow. A relaxation has settled once its forces are under 0.12 eV/Å and the next step promises under 0.03 eV, or once they are under 0.35 eV/Å and two steps have gained under 0.03 eV.", "check_against_measurements": {"summary": "This method failed its comparison with measurements on such contacts. Against published barriers of 12 compound contacts on Si and Ge, half of them sputtered nitrides and most with one reading, it was 0.30 eV off (root mean square). The difference between two contacts was 0.36 eV off, which is worse than the 0.26 eV of predicting none, and had the right sign in only 7 of 18 pairs that differ by 0.2 eV or more. Three of the nitrides, including the worst miss, had an amorphous layer at the interface, which the calculation lacks, but it fails without them too. SiGe and interface energies are unchecked. So these values are this method's, and aren't known to be a real contact's.", "properties": {}}, "notes": ["every interface is clean and at 0 K; the search lets the outer 3 to 4 Å of each crystal mix, which for a reactive metal can take up most or all of the contact, as that may be only 11 Å thick", "the search is short and can miss the lowest arrangement, and the barriers have no image lowering or band bending", "the k-mesh is shifted to leave out the zone's centre, so states at a band's very edge aren't sampled; a negative barrier means that the Fermi level lies in the band, and its size is rough", "VASP supplied the band edges' small steps from the k-mesh to the true extrema, and the spin–orbit shift"], "caution": "Some of these results are doubtful; see the notes after them.", "electron_barrier_eV": 0.8, "hole_barrier_eV": 0.32, "hse06_band_gap_eV": 1.12, "interface_energy_J_per_m2": -0.37, "interface_energy_with_no_reservoir_J_per_m2": 0.39, "values_are": "means over the cells", "cells_without_a_result": 0, "barrier_standard_error_eV": 0.14, "barrier_standard_error_is": "from the 0.14 eV by which such a contact's cells usually scatter", "chemical_potentials_against_the_elements_eV": {"Si": 0.0, "V": -0.24, "Rh": -0.73}, "cells": [{"contact_face": "(111)", "contact_strains_percent": [-0.8, -0.8], "area_angstrom2": 38.4, "formula": "Rh14Si48V27", "electron_barrier_eV": 0.8, "hole_barrier_eV": 0.32, "interface_energy_J_per_m2": -0.37, "rough_electron_barriers_at_the_semiconductors_upper_and_lower_faces_from_the_field_in_its_middle_eV": [0.73, 0.88], "k_mesh": [6, 6, 1], "largest_force_eV_per_angstrom": 0.113, "relaxation_settled": true, "thickest_mixed_layer_angstrom": 1.6, "contact_atoms": 41, "contact_atoms_over_3.6_angstrom_from_the_semiconductors": 21, "structure_from_the_learned_potential": {"lattice_angstrom": [[0.0, 6.662, 0.0], [-5.77, -3.331, 0.0], [-1.714, 1.149, 37.474]], "species": ["Rh", "V", "V", "V", "Rh", "V", "V", "V", "Rh", "Si", "Si", "Si", "Rh", "Rh", "Si", "Si", "Si", "Si", "Si", "Si", "Si", "Si", "Si", "Si", "Si", "Si", "Si", "Si", "Si", "Si", "Si", "Si", "Si", "Si", "Si", "Si", "Si", "Si", "Si", "Si", "Si", "Si", "Si", "Si", "Si", "Si", "Si", "Si", "Si", "Si", "Si", "Si", "Si", "Si", "Si", "Rh", "Rh", "Si", "Si", "Si", "Si", "Rh", "V", "V", "V", "Rh", "V", "V", "V", "Rh", "V", "V", "V", "Rh", "V", "V", "V", "Rh", "V", "V", "V", "Rh", "V", "V", "V", "Rh", "V", "V", "V"], "cartesian_positions_angstrom": [[-1.931, 3.335, -15.148], [-5.273, 0.804, -14.415], [-2.452, 0.836, -14.412], [-3.835, -1.626, -14.411], [-5.779, 3.335, -13.556], [-3.351, 2.474, -13.138], [-1.967, 4.993, -13.136], [-0.475, 2.536, -13.135], [-3.855, 0.005, -12.127], [-4.075, -2.3, -11.888], [-1.751, 0.968, -11.884], [-5.739, 1.349, -11.888], [-1.934, 3.334, -10.829], [-5.777, 3.335, -10.601], [-5.492, -0.859, -10.34], [-2.29, -0.979, -10.341], [-3.787, 1.85, -10.337], [-3.84, 0.003, -8.5], [-1.919, 3.331, -8.373], [-5.764, 3.33, -8.232], [-3.823, 4.448, -7.454], [-5.77, 1.09, -7.454], [-1.932, 1.124, -7.453], [-1.923, 1.11, -5.104], [-3.846, -2.221, -5.104], [0.0, 4.442, -5.104], [0.0, 2.221, -4.318], [-1.923, -1.11, -4.318], [-3.846, 2.221, -4.318], [0.0, 2.221, -1.963], [-1.923, -1.11, -1.963], [-3.846, 2.221, -1.963], [-3.846, 0.0, -1.178], [0.0, 6.662, -1.178], [-1.923, 3.331, -1.178], [-3.846, 0.0, 1.178], [0.0, 6.662, 1.178], [-1.923, 3.331, 1.178], [-1.923, 1.11, 1.963], [-3.846, -2.221, 1.963], [0.0, 4.442, 1.963], [-1.923, 1.11, 4.318], [-3.846, -2.221, 4.318], [0.0, 4.442, 4.318], [0.0, 2.221, 5.104], [-1.923, -1.11, 5.104], [-3.846, 2.221, 5.104], [-0.063, 2.216, 7.447], [-1.947, -1.083, 7.471], [-3.863, 2.248, 7.466], [-1.955, 3.356, 8.316], [-5.772, -3.321, 8.344], [-3.984, 0.015, 8.388], [-5.703, 1.212, 10.096], [-3.625, -1.422, 10.313], [-2.021, 3.52, 10.708], [-5.274, 3.519, 10.73], [-1.601, 1.198, 11.363], [-5.053, -1.139, 12.294], [-3.778, 2.698, 12.356], [-2.06, 5.215, 12.358], [-5.601, 1.158, 12.457], [-3.135, 0.389, 13.352], [-0.345, 0.304, 13.446], [-1.65, 2.758, 13.454], [-3.652, 4.489, 14.072], [-4.147, 1.97, 14.787], [-5.551, -0.484, 14.786], [-1.23, 5.306, 14.807], [-1.725, 1.146, 15.498], [-2.212, 3.652, 16.148], [-5.082, 3.654, 16.159], [-3.642, -0.515, 16.14], [-5.57, 1.149, 16.882], [-3.174, 1.972, 17.55], [-0.283, 1.993, 17.545], [-1.708, -0.519, 17.556], [-3.646, 4.483, 18.236], [-4.116, 0.313, 18.929], [-1.254, 3.643, 18.93], [-5.568, 2.827, 18.934], [-1.722, 1.152, 19.608], [-5.083, -1.33, 20.302], [-2.194, 5.304, 20.305], [-3.661, 2.814, 20.305], [-5.57, 1.151, 20.975], [-0.317, 0.345, 21.717], [-3.126, 0.339, 21.717], [-1.723, 2.774, 21.72]]}, "structure_relaxed_in_r2scan": {"lattice_angstrom": [[0.0, 6.662, 0.0], [-5.77, -3.331, 0.0], [-1.707, 1.15, 37.529]], "species": ["Rh", "V", "V", "V", "Rh", "V", "V", "V", "Rh", "Si", "Si", "Si", "Rh", "Rh", "Si", "Si", "Si", "Si", "Si", "Si", "Si", "Si", "Si", "Si", "Si", "Si", "Si", "Si", "Si", "Si", "Si", "Si", "Si", "Si", "Si", "Si", "Si", "Si", "Si", "Si", "Si", "Si", "Si", "Si", "Si", "Si", "Si", "Si", "Si", "Si", "Si", "Si", "Si", "Si", "Si", "Rh", "Rh", "Si", "Si", "Si", "Si", "Rh", "V", "V", "V", "Rh", "V", "V", "V", "Rh", "V", "V", "V", "Rh", "V", "V", "V", "Rh", "V", "V", "V", "Rh", "V", "V", "V", "Rh", "V", "V", "V"], "cartesian_positions_angstrom": [[-1.935, 3.341, -15.202], [-5.294, 0.836, -14.49], [-2.404, 0.838, -14.494], [-3.853, -1.652, -14.476], [-5.783, 3.344, -13.572], [-3.332, 2.489, -13.176], [-1.986, 4.966, -13.175], [-0.494, 2.556, -13.161], [-3.853, 0.004, -12.264], [-4.087, -2.297, -11.909], [-1.741, 0.937, -11.935], [-5.724, 1.368, -11.943], [-1.924, 3.338, -10.817], [-5.779, 3.325, -10.585], [-5.472, -0.857, -10.371], [-2.298, -0.967, -10.358], [-3.797, 1.837, -10.381], [-3.848, -0.001, -8.468], [-1.922, 3.339, -8.376], [-5.771, 3.329, -8.221], [-3.83, 4.444, -7.448], [-5.78, 1.091, -7.446], [-1.934, 1.135, -7.454], [-1.923, 1.11, -5.104], [-3.846, -2.221, -5.104], [0.0, 4.442, -5.104], [0.0, 2.221, -4.318], [-1.923, -1.11, -4.318], [-3.846, 2.221, -4.318], [0.0, 2.221, -1.963], [-1.923, -1.11, -1.963], [-3.846, 2.221, -1.963], [-3.846, 0.0, -1.178], [0.0, 6.662, -1.178], [-1.923, 3.331, -1.178], [-3.846, 0.0, 1.178], [0.0, 6.662, 1.178], [-1.923, 3.331, 1.178], [-1.923, 1.11, 1.963], [-3.846, -2.221, 1.963], [0.0, 4.442, 1.963], [-1.923, 1.11, 4.318], [-3.846, -2.221, 4.318], [0.0, 4.442, 4.318], [0.0, 2.221, 5.104], [-1.923, -1.11, 5.104], [-3.846, 2.221, 5.104], [-0.074, 2.2, 7.449], [-1.936, -1.109, 7.467], [-3.875, 2.248, 7.459], [-1.965, 3.335, 8.316], [-5.782, -3.325, 8.336], [-4.011, 0.014, 8.416], [-5.677, 1.22, 10.076], [-3.622, -1.522, 10.26], [-1.959, 3.519, 10.716], [-5.3, 3.534, 10.729], [-1.607, 1.215, 11.392], [-5.053, -1.143, 12.3], [-3.751, 2.672, 12.296], [-2.068, 5.235, 12.328], [-5.598, 1.159, 12.447], [-3.125, 0.388, 13.351], [-0.325, 0.294, 13.449], [-1.649, 2.789, 13.451], [-3.639, 4.47, 14.115], [-4.157, 1.983, 14.764], [-5.535, -0.467, 14.79], [-1.212, 5.305, 14.818], [-1.713, 1.162, 15.466], [-2.192, 3.642, 16.172], [-5.09, 3.659, 16.18], [-3.618, -0.5, 16.138], [-5.557, 1.153, 16.875], [-3.16, 1.988, 17.538], [-0.275, 2.001, 17.538], [-1.712, -0.501, 17.542], [-3.633, 4.497, 18.247], [-4.119, 0.331, 18.924], [-1.234, 3.649, 18.932], [-5.551, 2.829, 18.934], [-1.718, 1.152, 19.602], [-5.086, -1.331, 20.305], [-2.185, 5.319, 20.31], [-3.656, 2.809, 20.305], [-5.557, 1.151, 20.998], [-0.288, 0.343, 21.718], [-3.115, 0.33, 21.708], [-1.721, 2.798, 21.72]]}}], "notes_on_the_results": {"notes": ["at hole barriers under 0.25 eV the Fermi level is inside r²SCAN's own valence band, whose holes may hold the barrier up", "in its cell the two crystals have mixed, so the interface isn't abrupt: the barrier there is that of the mixed layer found, and not of the contact's own crystal and face, and the interface energy includes the heat of that reaction, as far as this thin cell and short search let it go", "the search could add or remove atoms at the chemical potentials given, as if from a reservoir, and the interface energy includes what that gained; had the two crystals been their only source, with pure elements left over, the same cells would give 0.39 J/m², or less if those elements reacted in turn"]}, "run_times": ["structure search with the learned potential PET-MAD, 2 runs (89 to 151 atoms): 400 to 779 s each on 16 vCPUs (AMD EPYC, Intel Xeon).", "r²SCAN relaxation in our DFT code (89 atoms): 44 s on 16 vCPUs (AMD EPYC).", "r²SCAN single point in our DFT code (89 atoms): 495 s on 16 vCPUs (AMD EPYC)."]}